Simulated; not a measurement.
{"formula": "MgSiO3", "space_group": "Pnma", "property": "large polarons", "method": {"name": "r²SCAN, by Fröhlich's model and Feynman's solution of it, from the band masses, the Born charges and the vibrations at Γ", "program": "dft", "known_error": "In our tests on six simple semiconductors and halides, the electrons' coupling lay within 20% of the value that follows from measurements in five (listed by Devreese, arXiv:cond-mat/0004497) and was half of it in CuCl (whose measured phonon we took from memory), and holes, edges of d or f bands and compounds of Pb, Bi or Po weren't tested."}, "notes": ["Masses are in electron masses, at the polar phonons' energy from each band edge, and α is the Fröhlich coupling. The model leaves out short-range forces, which can trap a carrier whatever its α.", "Here k is in the reciprocal vectors of the cell that is given.", "The remaining notes are on the crystal's structure and ground state.", "The measured crystal that matches it was made under high pressure, and may be only metastable at normal pressure.", "A real form can lie above another if it is made at high pressure or temperature. DFT can also misrank two forms, as r²SCAN puts rutile above anatase, and hcp Co above bcc.", "The gap in r²SCAN is typically 20 to 30% too narrow, by our tests."], "structure": {"cell": {"a": 4.933, "b": 6.899, "c": 4.774}, "sites": [["Mg", "4c", 0.0576, 0.25, 0.4849], ["Si", "4a", 0, 0, 0], ["O", "4c", 0.466, 0.25, 0.6034], ["O", "8d", 0.2015, 0.5534, 0.6965]], "relaxed_in": "r²SCAN", "starting_structure": "a measured one from the Crystallography Open Database"}, "values": {"electron_frohlich_coupling": 2.01, "electron_polaron_binding_meV": 205, "electron_polaron_mass_m_e": 0.68, "hole_frohlich_coupling": null, "hole_polaron_binding_meV": null, "hole_polaron_mass_m_e": null, "mean_longitudinal_polar_phonon_meV": 99}, "ground_state": {"method": "r²SCAN", "program": "dft", "energy_above_hull_meV_per_atom": 201, "magnetic_order": "none"}, "notes_on_the_results": {"notes": ["ε∞ is 3.18 and ε₀ is 16.4, and 1/ε∞ − 1/ε₀, as a mean over directions, is 0.251. The longitudinal polar modes that screen most lie between 72 and 117 meV.", "Electrons, at Γ: the conductivity mass is 0.46, and α uses ⟨√m⟩² = 0.45. Summed over the polar modes, α is 2.01, and with a mean phonon of 99 meV the length √(ħ/2mω) is 9.2 Å. The polaron is bound by 205 meV, and its mass is 0.68.", "Holes, at a point near k = (0, 0.33, 0): the conductivity mass is 3.5, and α uses ⟨√m⟩² = 3.1. Summed over the polar modes, α is 5.19, and with a mean phonon of 100 meV the length √(ħ/2mω) is 3.5 Å. The polaron is bound by 560 meV, and its mass is 16. With the band's anisotropy, the coupling adds to the polaron's mass, to first order, as α = 5.59 would in a round band. By direction and band, the masses run from about 0.96 to 6.7 or more, so one mass stands for them only roughly. The polaron's mass is unsure, since at so strong a coupling it rises steeply with any error in α, and the carrier may trap itself. Many carriers would lie further from the edge than the band was followed, so the conductivity mass and the polaron's mass are rough. None of these numbers for the holes counts as a value, since in some directions their band turns back short of the energy at which its mass is fitted, so that the fitted masses jump from one direction to the next.", "Each band within 0.12 eV of an edge is calculated out to 0.4 Å⁻¹ from it, and interpolated smoothly between the calculated directions. The conductivity mass is from the carriers' mean squared speed in those bands, by Boltzmann's weights. Their kT is set to two fifths of the phonons' energy, so that a parabolic band's current would be carried at that energy.", "For the coupling and the range of masses, a band is taken as a parabola in each direction, which understates α and the polaron's mass where it flattens further out. Where it doesn't reach the phonons' energy, the parabola is fitted where it comes nearest to that, and is rough. In the coupling, a split-off band counts by its Boltzmann factor at 300 K, or is left out if it's over 0.04 eV away and flat in some direction. A polaron's mass is the conductivity mass times the factor that Feynman's whole solution gives for the ellipsoid that best fits its band.", "The remaining notes are on the crystal's structure and ground state.", "The crystal lies 201 meV per atom above another structure of this formula, a measured one (COD 1548551) in space group P2_1/c."]}, "run_times": {"this_property": ["r²SCAN DFPT Γ-point phonons, permittivity and Born charges with their ground state (20 atoms, 72 k-points, further k-points of its own for the field's response): 28 s on 16 vCPUs (AMD EPYC).", "r²SCAN single point with band energies, 2 runs (20 atoms, 72 k-points): 8 s (bands at 1 k-point) and 15 s (bands at 56 k-points) on 4 vCPUs (AMD EPYC).", "r²SCAN single point with band energies (20 atoms, 72 k-points, bands at 99 k-points): 8 s on 16 vCPUs (AMD EPYC).", "Together these used 11 vCPU-minutes."]}}